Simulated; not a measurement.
{"formula": "VRh2Pt4", "space_group": "C2/m", "property": "magnetic moments under pressure", "method": {"name": "r²SCAN, from cells of slightly less and more volume with the shape and atoms relaxed, at 0 K", "program": "dft", "known_error": "In our tests of r²SCAN on three strongly magnetic metals, the net moment's fall with pressure was within 12% of the measured one in two of them, but three times too small in YFe₂, and in 29 crystals whose d ln m/d ln V was 1 or more, another meta-GGA found no magnetic order in half, and typically differed by a factor of two in the rest."}, "notes": ["The values leave out spin–orbit coupling."], "caution": "The crystal's structure or ground state is in some doubt; see the notes after the results.", "values": {"log_moment_slope_with_log_volume": null, "hydrostatic_bulk_modulus_GPa": 258}, "structure": {"cell": {"a": 8.627, "b": 3.851, "c": 6.165, "beta": 98.61}, "sites": [["V", "2a", 0, 0, 0], ["Rh", "4i", 0.2876, 0, 0.8701], ["Pt", "4i", 0.146, 0, 0.4176], ["Pt", "4i", 0.4337, 0, 0.2773]], "relaxed_in": "r²SCAN", "starting_structure": "a calculated one from the Alexandria database"}, "ground_state": {"method": "r²SCAN", "program": "dft", "energy_above_hull_meV_per_atom": 50, "magnetic_order": "ferrimagnetic", "kind_of_order_is_decided_in_this_method": false}, "notes_on_the_results": {"notes": ["With 2% less and more volume (steps of 0.02 in ln V), and the shape and atoms relaxed, in the same magnetic order, the pressure changes by +5.68 and −4.62 GPa, which is a bulk modulus of 258 GPa. Each 1% of volume changes a by 0.34%, b by 0.32% and c by 0.35%, and the angles too.", "The moments are too weak for a slope, at 0.032 μB per atom. From the squeezed cell to the stretched one, the integral of the spin density's size is 0.000, 0.032 and 0.244 μB per atom.", "The remaining notes are on the crystal's structure and ground state.", "The magnetic order is undecided, since the lowest states are too close to rank with confidence. DFT often gives a metal weak moments that the real one lacks, so this one's may not be real."]}, "run_times": {"this_property": ["r²SCAN relaxation in a fixed cell, 11 runs (7 atoms, 972 k-points, spin-polarised): from 18 s (2 steps) to 2.1 min (3 steps) on 16 vCPUs, summing to 12 min."]}}